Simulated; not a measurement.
{"material": "ZnO with Sn on 2.08% of the cation sites and compensating vacancies on 2.08% of the cation sites, stress-free", "wanted": "its permittivity, stiffness and piezoelectric constants", "series": ["ZnO with 1 X on cation sites and 1 cation vacancy, in a cell of 48 formula units, stress-free: the element X changes", "ZnO with n Sn on cation sites and n cation vacancies, in a cell of 48 formula units, stress-free: the number n changes"], "method": "Plane-wave PAW DFT in our DFT code, at 0 K, in a neutral periodic cell of 48 formula units, Zn46SnO48, with a smooth cutoff centred at 570 eV (510 in HSE06). Structures were searched with the learned potential PET-MAD, and relaxed on the forces of r²SCAN+rVV10. The cations are in one fixed quasi-random arrangement. Vacancies and guest anions are on the lowest sites that a search of the stress-free phase found. The cell's a and c are relaxed, and it keeps its hexagonal shape. Values in r²SCAN, PBEsol, LDA and HSE06 are each relaxed again in that functional, on its own lattice. Gaps are between the last filled and the first empty level on four k-points that include Γ, after a search for lower electronic states. Optical permittivities and Born charges are by perturbation theory, on k-points that our DFT code refines. The ions' harmonic response, the stiffness and the Berry phases are by finite differences on a shifted 2×2×2 k-mesh, and in HSE06 on those four points.", "definitions": "Permittivities are relative and at fixed strain, stiffnesses are at fixed field, and piezoelectric constants are the proper ones. All are those of one domain, with no part from moving walls, hopping defects or a change of phase. Axis 3 is c, from a cation to the anion that it bonds along c, and the tensors are averaged about it. d33f = e33/C33 and e31f = e31 − e33·C13/C33 are a clamped film's, kt² = e33²/(e33² + ε₀·ε33·C33), and the sound speed is the longitudinal one at open circuit. The effective polar frequency is that at which one vibration with all the Born charges' strength would give the ions' part of the permittivity. The shifts are means along axis 3, for a field or a strain along it, and linearity is tested only there. Coordinations are Hoppe's effective ones.", "known_errors": ["Mean errors of r²SCAN+rVV10 against measurements at room temperature, with marks that were set beforehand: undoped wurtzites' stiffness, 5% on 15 values (mark 10%); undoped wurtzites' piezoelectric constants, 17% on 6 values (mark 20%); undoped wurtzites' static permittivity, 8% on 5 values (mark 15%); d33 in wurtzite alloys other than AlScN, 57% on 4 values (mark 30%), which misses; their gain in d33, 37% on 6 changes with doping (mark 50%); wurtzites' optical permittivity, 12% on 11 values (mark 10%) and 37% on 5 changes with doping (mark 50%), which misses.", "For ZnO and its alloys alone, the sizes were off by these amounts: static permittivity +12 to +18% (2 values); constants e +9 to +43% (3 values); constants d +71 to +122% (2 values); stiffness −19 to +14% (5 values); optical permittivity +13 to +20% (7 values).", "Most alloys' measured values are films' or resonators', and laboratories differ by up to about half, so that error may not all be the method's. Strained films, GaN's piezoelectric constants and hosts other than AlN, GaN and ZnO weren't checked against measurements.", "Against denser k-meshes, in three alloys, the semilocal permittivities, stiffnesses and e33 moved by 0.2% at most, and the shears' e by under 2%.", "In 8 polar cells VASP, along our DFT code's patterns of shifts, differed on average by 12.6% in the ions' part of ε33, 1.2% in e33 and 0.3% in C33.", "In 12 nitride alloys, the standard deviation between two or three quasi-random arrangements was 0 to 8% in e33, 1 to 12% in d33f and 0 to 5% in ε33."], "doubts": ["Some of these results are doubtful; see the notes after them."], "phases": {"wurtzite": {"static_permittivity_33": {"r²SCAN+rVV10": 9.99, "r²SCAN": 10.05, "PBEsol": 11.21, "LDA": 10.5, "HSE06": 9.4}, "static_permittivity_11": {"r²SCAN+rVV10": 8.95, "r²SCAN": 9.03, "PBEsol": 10.41, "LDA": 9.76, "HSE06": 8.28}, "optical_permittivity_33": {"r²SCAN+rVV10": 4.47, "r²SCAN": 4.41, "PBEsol": 5.38, "LDA": 5.18, "HSE06": 3.77}, "optical_permittivity_11": {"r²SCAN+rVV10": 4.43, "r²SCAN": 4.37, "PBEsol": 5.47, "LDA": 5.24, "HSE06": 3.71}, "e33_C_per_m2": {"r²SCAN+rVV10": 1.51, "r²SCAN": 1.41, "PBEsol": 1.37, "LDA": 1.46, "HSE06": 1.29}, "e31_C_per_m2": {"r²SCAN+rVV10": -0.56, "r²SCAN": -0.53, "PBEsol": -0.53, "LDA": -0.57, "HSE06": -0.47}, "e15_C_per_m2": {"r²SCAN+rVV10": -0.49, "r²SCAN": -0.46, "PBEsol": -0.46, "LDA": -0.5, "HSE06": -0.4}, "d33_pm_per_V": {"r²SCAN+rVV10": 15.9, "r²SCAN": 14.1, "PBEsol": 13.8, "LDA": 13.9, "HSE06": 11.8}, "d31_pm_per_V": {"r²SCAN+rVV10": -7.0, "r²SCAN": -6.2, "PBEsol": -6.2, "LDA": -6.3, "HSE06": -5.1}, "d15_pm_per_V": {"r²SCAN+rVV10": -13.8, "r²SCAN": -12.4, "PBEsol": -13.1, "LDA": -13.6, "HSE06": -9.6}, "d33f_pm_per_V": {"r²SCAN+rVV10": 7.98, "r²SCAN": 7.41, "PBEsol": 7.27, "LDA": 7.07, "HSE06": 6.71}, "e31f_C_per_m2": {"r²SCAN+rVV10": -1.42, "r²SCAN": -1.29, "PBEsol": -1.25, "LDA": -1.36, "HSE06": -1.11}, "thickness_coupling_kt2_percent": {"r²SCAN+rVV10": 12.0, "r²SCAN": 10.5, "PBEsol": 9.1, "LDA": 10.0, "HSE06": 9.4}, "C33_GPa": {"r²SCAN+rVV10": 189, "r²SCAN": 191, "PBEsol": 189, "LDA": 206, "HSE06": 192}, "C11_GPa": {"r²SCAN+rVV10": 198, "r²SCAN": 197, "PBEsol": 189, "LDA": 206, "HSE06": 200}, "C12_GPa": {"r²SCAN+rVV10": 127, "r²SCAN": 121, "PBEsol": 116, "LDA": 130, "HSE06": 115}, "C13_GPa": {"r²SCAN+rVV10": 107, "r²SCAN": 103, "PBEsol": 99, "LDA": 112, "HSE06": 96}, "C44_GPa": {"r²SCAN+rVV10": 36, "r²SCAN": 37, "PBEsol": 35, "LDA": 37, "HSE06": 42}, "sound_speed_along_c_km_per_s": {"r²SCAN+rVV10": 6.13, "r²SCAN": 6.14, "PBEsol": 6.05, "LDA": 6.23, "HSE06": 6.15}, "gap_eV": {"r²SCAN+rVV10": 0.9, "r²SCAN": 0.92, "PBEsol": 0.4, "LDA": 0.48, "HSE06": 2.13}, "lattice_constants_A": {"r²SCAN+rVV10": [3.239, 5.18], "r²SCAN": [3.249, 5.199], "PBEsol": [3.242, 5.204], "LDA": [3.2, 5.143], "HSE06": [3.263, 5.212]}, "what_explains_them_in_r²SCAN+rVV10": {"c_over_a": 1.6, "mean_u": 0.3865, "least_and_most_buckling_of_a_column_A": [0.05, 0.62], "volume_per_cation_site_A3": 23.53, "density_g_per_cm3": 5.726, "by_element": {"Zn": {"coordination": 4.0, "bond_A": 1.965, "bader_charge_e": 1.29, "born_charge_11_33_e": [2.09, 2.13], "shift_against_O_pm_per_MV_per_cm": 0.34, "shift_against_O_pm_per_percent_of_strain": 1.47}, "Sn": {"coordination": 4.9, "bond_A": 2.028, "bader_charge_e": 2.43, "born_charge_11_33_e": [3.35, 3.88], "shift_against_O_pm_per_MV_per_cm": 0.31, "shift_against_O_pm_per_percent_of_strain": 1.81}, "O": {"coordination": 3.9, "bond_A": 1.968, "bader_charge_e": -1.29, "born_charge_11_33_e": [-2.07, -2.12]}}, "vacancies'_and_guest_anions'_sites": [{"what": "cation vacancy", "bonded_sites": ["O", "O", "O", "O"], "nearest_dopant_A": 5.2}], "effective_polar_frequency_11_33_per_cm": [394, 365], "ions'_part_of_the_permittivity_33": {"linear": 5.52, "between fields of ±1 MV/cm": 5.52}, "with_the_ions_clamped": {"e33_C_per_m2": -0.62, "C33_GPa": 306}, "ions'_part_of_e33_C_per_m2": {"linear": 2.13, "between strains of ±0.5%": 2.13}}}}, "changes": {"from": "ZnO, stress-free", "the wurtzite phase's static permittivity along c": {"r²SCAN+rVV10": 0.47, "r²SCAN": 0.4, "PBEsol": 0.35, "LDA": 0.39, "HSE06": 0.36, "methods_agree_on_the_sign": "yes"}, "the wurtzite phase's e33, in C/m²": {"r²SCAN+rVV10": 0.18, "r²SCAN": 0.15, "PBEsol": 0.12, "LDA": 0.14, "HSE06": 0.13, "methods_agree_on_the_sign": "yes"}, "the wurtzite phase's d33 with its plane clamped, in pm/V": {"r²SCAN+rVV10": 2.03, "r²SCAN": 1.7, "PBEsol": 1.52, "LDA": 1.56, "HSE06": 1.41, "methods_agree_on_the_sign": "yes"}, "the wurtzite phase's thickness coupling kt², in %": {"r²SCAN+rVV10": 3.4, "r²SCAN": 2.7, "PBEsol": 2.2, "LDA": 2.5, "HSE06": 2.3, "methods_agree_on_the_sign": "yes"}, "the wurtzite phase's C33, in GPa": {"r²SCAN+rVV10": -34, "r²SCAN": -30, "PBEsol": -28, "LDA": -33, "HSE06": -27, "methods_agree_on_the_sign": "yes"}}, "r²SCAN+rVV10_structure_of_the_wurtzite_phase": {"cell_A": [[9.716, 0.0, 0.0], [0.0, 11.219, 0.0], [0.0, 0.0, 10.361]], "fractional_positions": {"Zn": "0.0049 0.0007 0.9970; 0.1682 0.2473 0.9973; 0.9996 0.1672 0.2500; 0.1656 0.4177 0.2492; 0.9921 0.0013 0.5049; 0.1600 0.2569 0.5047; 0.9993 0.1669 0.7531; 0.1667 0.4161 0.7534; 0.9991 0.5003 0.0007; 0.1687 0.7518 0.9966; 0.9988 0.6663 0.2486; 0.1612 0.9131 0.2370; 0.9982 0.5002 0.5020; 0.1637 0.7413 0.5046; 0.0001 0.6675 0.7536; 0.1686 0.9174 0.7573; 0.4984 0.2473 0.9973; 0.3333 0.1731 0.2375; 0.5011 0.4177 0.2492; 0.5066 0.2569 0.5047; 0.3333 0.1648 0.7571; 0.5000 0.4161 0.7534; 0.3333 0.4968 0.0005; 0.4979 0.7518 0.9966; 0.3333 0.6650 0.2491; 0.5055 0.9131 0.2370; 0.3333 0.5003 0.5013; 0.5030 0.7413 0.5046; 0.3333 0.6653 0.7532; 0.4980 0.9174 0.7574; 0.6618 0.0007 0.9970; 0.8333 0.2509 0.0022; 0.6671 0.1672 0.2500; 0.8333 0.4169 0.2512; 0.6746 0.0013 0.5050; 0.8333 0.2495 0.5010; 0.6674 0.1669 0.7531; 0.8333 0.4171 0.7515; 0.6676 0.5003 0.0007; 0.8333 0.7524 0.9990; 0.6679 0.6663 0.2486; 0.8333 0.9171 0.2471; 0.6684 0.5002 0.5020; 0.8333 0.7498 0.5020; 0.6666 0.6675 0.7536; 0.8333 0.9170 0.7555", "Sn": "0.3333 0.0002 0.4721", "O": "0.9996 0.0016 0.1910; 0.1648 0.2509 0.1910; 0.0012 0.1658 0.4414; 0.1660 0.4194 0.4404; 0.0003 0.0004 0.6923; 0.1663 0.2492 0.6920; 0.9980 0.1684 0.9423; 0.1646 0.4175 0.9426; 0.9990 0.4999 0.1919; 0.1670 0.7477 0.1906; 0.9979 0.6656 0.4398; 0.1577 0.9114 0.4447; 0.0004 0.5005 0.6917; 0.1677 0.7498 0.6921; 0.9987 0.6657 0.9427; 0.1591 0.9120 0.9394; 0.3333 0.0003 0.2642; 0.5019 0.2509 0.1911; 0.3333 0.1766 0.4449; 0.5007 0.4194 0.4404; 0.3333 0.0001 0.6698; 0.5004 0.2492 0.6920; 0.3333 0.1757 0.9392; 0.5021 0.4175 0.9426; 0.3333 0.4987 0.1920; 0.4997 0.7477 0.1906; 0.3333 0.6677 0.4406; 0.5090 0.9114 0.4447; 0.3333 0.4989 0.6910; 0.4990 0.7498 0.6921; 0.3333 0.6629 0.9424; 0.5075 0.9120 0.9395; 0.6671 0.0016 0.1910; 0.8333 0.2505 0.1934; 0.6655 0.1658 0.4414; 0.8333 0.4154 0.4419; 0.6664 0.0004 0.6923; 0.8333 0.2503 0.6906; 0.6687 0.1684 0.9423; 0.8333 0.4165 0.9414; 0.6677 0.4999 0.1919; 0.8333 0.7507 0.1909; 0.6688 0.6657 0.4398; 0.8333 0.9153 0.4387; 0.6663 0.5005 0.6917; 0.8333 0.7508 0.6918; 0.6680 0.6657 0.9427; 0.8333 0.9191 0.9440"}}, "notes_on_the_results": {"doubts": ["In PBEsol and LDA the wurtzite phase's gap is under 0.6 eV, where a functional's error in the gap can weigh heavily on the responses."]}, "run_times": ["one phase's search with PET-MAD, and its r²SCAN+rVV10 relaxations in our DFT code, 2 runs (95 atoms): 300 to 388 s each on 8 vCPUs (AMD EPYC).", "r²SCAN+rVV10 relaxations and responses to fields and strains, for 1 phase, in our DFT code (95 atoms): 5,657 s on 16 vCPUs (AMD EPYC).", "the phases relaxed again in r²SCAN, in our DFT code, with steps from PET-MAD (95 atoms): 35 s on 8 vCPUs (AMD EPYC).", "r²SCAN relaxations and responses to fields and strains, for 1 phase, in our DFT code (95 atoms): 3,721 s on 16 vCPUs (AMD EPYC).", "the phases relaxed again in PBEsol, in our DFT code, with steps from PET-MAD (95 atoms): 84 s on 8 vCPUs (Intel Xeon).", "PBEsol relaxations and responses to fields and strains, for 1 phase, in our DFT code (95 atoms): 3,204 s on 16 vCPUs (Intel Xeon).", "the phases relaxed again in LDA, in our DFT code, with steps from PET-MAD (95 atoms): 69 s on 8 vCPUs (Intel Xeon).", "LDA relaxations and responses to fields and strains, for 1 phase, in our DFT code (95 atoms): 2,391 s on 16 vCPUs (AMD EPYC).", "HSE06 relaxations and responses to fields and strains, for 1 phase, in our DFT code (95 atoms): 12,129 s on 16 vCPUs (Intel Xeon)."]}